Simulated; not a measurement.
{"series": "Permittivity and gap: anatase TiO₂ with 2 Al for Ti and 1 O vacancy in 8 formula units, in the lowest arrangement found, as a (hkl) film at −2% biaxial strain", "what_changes": "the film's plane", "about": "These values are gathered from the members' own records, and the series may have further members that aren't given here. A pair of members is compared in the methods that have both. The methods disagree on it if two put it in opposite orders, each by more than any stated margin, and it's otherwise too close to tell if one is within that margin. Signs are counted likewise. A percentage is null where the mean size is within the margin. Agreement between methods doesn't show that they're right.", "quantities": [{"quantity": "1000 over the static permittivity normal to the film", "methods_and_checks": ["DFT in VASP at 0 K, in small ordered cells, from structures that the learned potential PET-MAD proposed. Each functional has its own relaxations. A ferroelectric cell's permittivity is that of one frozen domain. So a dopant or strain that makes it more polar can lower it here, and yet raise it at room temperature, by bringing the Curie point nearer. No such permittivity has a check against measurements. Of the checks against measurements that bear on such cells, r²SCAN+rVV10 passed 1 and missed 4, as the members' records say. It missed the check of changes with doping and alloying. A doped cell is one arrangement in one shape of cell, either of which can decide the sign of a change."], "members": [{"member": "(001)", "note": "The anatase cell is at the edge of what counts as that phase, since in r²SCAN+rVV10 and the LDA its bonds or its shape have changed by more than the search itself allowed. The anatase cell ends in a different form in each functional, so their values are for different structures, in which some distances differ by about 0.7 Å or more, even at one volume. Its own record lists a doubt.", "r²SCAN+rVV10": 47.2, "LDA": 49.4}, {"member": "(101)", "note": "Its own record lists a doubt."}]}, {"quantity": "1000 over the mean static permittivity", "methods_and_checks": ["DFT in VASP at 0 K, in small ordered cells, from structures that the learned potential PET-MAD proposed. Each functional has its own relaxations. A ferroelectric cell's permittivity is that of one frozen domain. So a dopant or strain that makes it more polar can lower it here, and yet raise it at room temperature, by bringing the Curie point nearer. No such permittivity has a check against measurements. Of the checks against measurements that bear on such cells, r²SCAN+rVV10 passed 1 and missed 4, as the members' records say. It missed the check of changes with doping and alloying. A doped cell is one arrangement in one shape of cell, either of which can decide the sign of a change."], "members": [{"member": "(001)", "note": "The anatase cell is at the edge of what counts as that phase, since in r²SCAN+rVV10 and the LDA its bonds or its shape have changed by more than the search itself allowed. The anatase cell ends in a different form in each functional, so their values are for different structures, in which some distances differ by about 0.7 Å or more, even at one volume. Its own record lists a doubt.", "r²SCAN+rVV10": 40.6, "LDA": 44.4}, {"member": "(101)", "note": "Its own record lists a doubt."}]}, {"quantity": "the permittivity between fields of ±1 MV/cm normal to the film", "methods_and_checks": ["DFT in VASP at 0 K, in small ordered cells, from structures that the learned potential PET-MAD proposed. Each functional has its own relaxations. Of the checks against measurements that bear on such cells, r²SCAN+rVV10 passed none and missed 1, as the members' records say. A doped cell is one arrangement in one shape of cell, either of which can decide the sign of a change."], "members": [{"member": "(001)", "note": "The anatase cell is at the edge of what counts as that phase, since in r²SCAN+rVV10 and the LDA its bonds or its shape have changed by more than the search itself allowed. The anatase cell ends in a different form in each functional, so their values are for different structures, in which some distances differ by about 0.7 Å or more, even at one volume. Its own record lists a doubt.", "r²SCAN+rVV10": 21.2, "LDA": 20.3}, {"member": "(101)", "note": "Its own record lists a doubt."}]}, {"quantity": "the gap, in eV", "methods_and_checks": ["DFT in VASP at 0 K, in small ordered cells, from structures that the learned potential PET-MAD proposed. Each functional has its own relaxations, but for the hybrids and any G₀W₀, which are on the r²SCAN+rVV10 structures. Of the checks against measurements that bear on such cells, HSE06 passed 1 and missed none, as the members' records say. A doped cell is one arrangement in one shape of cell, either of which can decide the sign of a change."], "members": [{"member": "(001)", "note": "The anatase cell is at the edge of what counts as that phase, since in r²SCAN+rVV10 and the LDA its bonds or its shape have changed by more than the search itself allowed. The anatase cell ends in a different form in each functional, so their values are for different structures, in which some distances differ by about 0.7 Å or more, even at one volume. Its own record lists a doubt.", "r²SCAN+rVV10": 3.06, "PBEsol": 2.75, "LDA": 2.66, "HSE06": 4.31, "dielectric-dependent hybrid": 4.26}, {"member": "(101)", "note": "Its own record lists a doubt.", "r²SCAN+rVV10": 3.15, "PBEsol": 2.74, "LDA": 2.73, "HSE06": 4.38, "dielectric-dependent hybrid": 4.44}], "agreement": {"margin": 0.02, "all methods": {"on_each_member's_sign": {"agree": 2, "disagree": 0}, "on_each_pair's_order": {"agree": 0, "disagree": 0, "too_close_to_tell": 1}}, "PBEsol against r²SCAN+rVV10": {"on_each_member's_sign": {"agree": 2, "disagree": 0}, "on_each_pair's_order": {"agree": 0, "disagree": 0, "too_close_to_tell": 1}, "mean_difference": -0.36, "mean_absolute_difference_as_percent_of_the_mean_size": 11.6, "mean_absolute_difference_in_changes_between_members_as_percent_of_their_mean_size": 111.1}, "LDA against r²SCAN+rVV10": {"on_each_member's_sign": {"agree": 2, "disagree": 0}, "on_each_pair's_order": {"agree": 1, "disagree": 0}, "mean_difference": -0.41, "mean_absolute_difference_as_percent_of_the_mean_size": 13.2, "mean_absolute_difference_in_changes_between_members_as_percent_of_their_mean_size": 22.2}, "HSE06 against r²SCAN+rVV10": {"on_each_member's_sign": {"agree": 2, "disagree": 0}, "on_each_pair's_order": {"agree": 1, "disagree": 0}, "mean_difference": 1.24, "mean_absolute_difference_as_percent_of_the_mean_size": 39.9, "mean_absolute_difference_in_changes_between_members_as_percent_of_their_mean_size": 22.2}, "dielectric-dependent hybrid against r²SCAN+rVV10": {"on_each_member's_sign": {"agree": 2, "disagree": 0}, "on_each_pair's_order": {"agree": 1, "disagree": 0}, "mean_difference": 1.25, "mean_absolute_difference_as_percent_of_the_mean_size": 40.1, "mean_absolute_difference_in_changes_between_members_as_percent_of_their_mean_size": 100.0}}}]}